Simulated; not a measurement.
{"formula": "BaMnRhO6", "space_group": "P312", "property": "phonon spectrum", "method": {"name": "harmonic phonons by finite displacements in r²SCAN", "program": "The DFT code for the forces and phonopy 4.13 for the interpolation, with our own scripts for the force constants and sums", "known_error": "In our tests on crystals that r²SCAN makes magnetic metals, the highest optical frequency at Γ, without any longitudinal shift, was typically 4% from the measured one and at worst 19% (12 crystals), but it gave a stable ferromagnet (hcp Co) a large imaginary mode in two programs."}, "notes": ["The force constants are from frozen waves at 4 distinct wavevectors, on a superlattice that is at least 10 Å across. The softest waves were calculated again with more k-points.", "The sums over the modes are given whether or not the crystal survives to each temperature, and leave out anharmonicity, thermal expansion and the spins' part.", "The forces are those of its calculated ferrimagnetic order at 0 K.", "The k-points can move a metal's low modes far: in our tests a denser mesh raised one by half in one metal, and made a large imaginary one real in another.", "An instability that the Fermi surface causes between the calculated wavevectors could be missed, as could a weak one to a uniform strain.", "The Debye temperature is that of a Debye spectrum with the same mean frequency, and can lie far from the usual one, which rests on the sound waves.", "The dispersion's lines are in the reciprocal axes of the conventional cell, and run from Γ up to the wave that doubles the primitive cell. A point with * is interpolated, which is least sure for the lowest branches, and can make a real mode imaginary. Without the LO–TO splitting, its longitudinal modes may be too low at ζ = 0, and any interpolated point is less sure.", "The remaining notes are on the crystal's structure and ground state.", "r²SCAN can choose the wrong magnetic order, or give one to a crystal that really has none."], "caution": "Some of these results are doubtful; see the notes after them.", "structure": {"cell": {"a": 5.087, "c": 5.715}, "sites": [["Ba", "1a", 0, 0, 0], ["Mn", "1d", "1/3", "2/3", 0.5], ["Rh", "1f", "2/3", "1/3", 0.5], ["O", "6l", 0.0072, 0.3888, 0.6843]], "relaxed_in": "r²SCAN", "starting_structure": "a calculated one from the Alexandria database"}, "values": {"has_imaginary_modes": false, "highest_frequency_cm-1": 674, "optical_frequencies_at_gamma_cm-1": [92, 92, 102, 196, 215, 215, 252, 305, 310, 310, 366, 366, 450, 450, 485, 485, 492, 531, 531, 578, 600, 610, 610, 672], "frequencies_at_zone_boundary_cm-1": {"L": [32, 74, 77, 100, 119, 140, 207, 219, 222, 256, 266, 275, 287, 356, 364, 441, 469, 494, 499, 524, 555, 569, 572, 574, 629, 642, 654], "M": [53, 54, 82, 100, 119, 135, 212, 223, 225, 258, 262, 280, 285, 353, 359, 440, 472, 491, 494, 533, 546, 563, 569, 583, 611, 652, 667], "A": [61, 61, 74, 74, 101, 127, 198, 206, 206, 257, 298, 315, 315, 366, 366, 453, 453, 488, 488, 502, 538, 538, 587, 597, 597, 642, 658]}, "dispersion_cm-1": {"(ζ, 0, 0)": {"ζ = 0": [0, 0, 0, 92, 92, 102, 196, 215, 215, 252, 305, 310, 310, 366, 366, 450, 450, 485, 485, 492, 531, 531, 578, 600, 610, 610, 672], "ζ = 1/4*": [34, 61, 79, 84, 97, 141, 182, 217, 217, 256, 282, 299, 315, 350, 360, 445, 472, 485, 497, 509, 535, 537, 572, 600, 611, 625, 674], "ζ = 1/2": [53, 54, 82, 100, 119, 135, 212, 223, 225, 258, 262, 280, 285, 353, 359, 440, 472, 491, 494, 533, 546, 563, 569, 583, 611, 652, 667]}, "(ζ, ζ, 0)": {"ζ = 0": [0, 0, 0, 92, 92, 102, 196, 215, 215, 252, 305, 310, 310, 366, 366, 450, 450, 485, 485, 492, 531, 531, 578, 600, 610, 610, 672], "ζ = 1/3*": [61, 70, 103, 109, 117, 155, 194, 211, 227, 240, 274, 296, 307, 318, 370, 443, 477, 482, 484, 527, 551, 552, 575, 578, 644, 653, 659], "ζ = 1/2": [53, 54, 82, 100, 119, 135, 212, 223, 225, 258, 262, 280, 285, 353, 359, 440, 472, 491, 494, 533, 546, 563, 569, 583, 611, 652, 667]}, "(0, 0, ζ)": {"ζ = 0": [0, 0, 0, 92, 92, 102, 196, 215, 215, 252, 305, 310, 310, 366, 366, 450, 450, 485, 485, 492, 531, 531, 578, 600, 610, 610, 672], "ζ = 1/4*": [36, 37, 71, 86, 87, 116, 197, 210, 211, 255, 302, 312, 314, 366, 366, 451, 452, 486, 488, 497, 533, 535, 584, 604, 604, 612, 671], "ζ = 1/2": [61, 61, 74, 74, 101, 127, 198, 206, 206, 257, 298, 315, 315, 366, 366, 453, 453, 488, 488, 502, 538, 538, 587, 597, 597, 642, 658]}}, "density_of_states": {"bin_width_cm-1": 40, "percent_of_modes": [0, 9, 9, 3, 4, 8, 7, 7, 4, 4, 0, 7, 9, 9, 7, 7, 5]}, "mean_frequency_cm-1": 356, "mean_frequency_by_element_cm-1": {"Ba": 87, "Mn": 303, "Rh": 259, "O": 425}, "debye_temperature_of_the_mean_frequency_K": 683, "widest_gap_cm-1": 63, "branch_groups": [{"branches": 15, "range_cm-1": [0, 377], "kinetic_energy_percent": {"O": 48, "Ba": 20, "Rh": 16, "Mn": 16}}, {"branches": 12, "range_cm-1": [440, 674], "kinetic_energy_percent": {"O": 91}}], "zero_point_energy_meV_per_atom": 66.2, "vibrational_free_energy_meV_per_atom": {"50 K": 66, "100 K": 64, "200 K": 54, "298 K": 36, "600 K": -53, "1000 K": -226}, "vibrational_entropy_J_per_K_mol_atoms": {"50 K": 2.0, "100 K": 5.8, "200 K": 13.6, "298 K": 20.4, "600 K": 35.3, "1000 K": 47.5}, "isochoric_heat_capacity_J_per_K_mol_atoms": {"50 K": 3.6, "100 K": 7.9, "200 K": 14.9, "298 K": 19.0, "600 K": 23.1, "1000 K": 24.3}, "isochoric_specific_heat_at_298_K_J_per_g_K": 0.437, "mean_on_site_force_constant_N_per_m": {"Ba": 74, "Mn": 366, "Rh": 589, "O": 198}, "rms_displacement_along_one_axis_at_298_K_Å": {"Ba": 0.098, "Mn": 0.075, "Rh": 0.071, "O": 0.099}, "rms_displacement_along_one_axis_at_0_K_Å": {"Ba": 0.04, "Mn": 0.038, "Rh": 0.033, "O": 0.059}, "rms_displacement_by_axis_at_298_K_Å": {"Ba": {"c": 0.077, "perpendicular to c": 0.107}, "Mn": {"c": 0.087, "perpendicular to c": 0.068}, "Rh": {"c": 0.083, "perpendicular to c": 0.064}, "O": {"c": 0.107, "perpendicular to c": 0.094}}}, "ground_state": {"method": "r²SCAN", "program": "dft", "energy_above_hull_meV_per_atom": 92, "magnetic_order": "ferrimagnetic"}, "notes_on_the_results": {"notes": ["With so small a gap the electrons are smeared by 0.15 eV, as a metal's are, which can put some of them across it.", "The band gap in r²SCAN is too small for Born charges, so the LO–TO splitting is left out near Γ, and the top of each band of modes may be too low. So may the highest frequency, and any gap between the bands may be too wide or not be real.", "The zone's boundary is listed only where a wave doubles the cell. The softest mode there has 46% of its kinetic energy on Ba, 28% on O and 17% on Rh, and moves the atoms mostly perpendicular to c. O moves furthest.", "It's calculated as a metal, without LO–TO splitting, so if the real crystal has a gap, the top of each band of modes may be too low.", "The remaining notes are on the crystal's structure and ground state.", "Without a U, the gap in r²SCAN of a compound with moments on an open d shell can be several times too narrow.", "The ground state leaves out spin–orbit coupling, which is strong on Rh, and can change or remove the moments, and with them the order and any gap."]}, "run_times": {"this_property": ["r²SCAN single point (9 atoms, 648 k-points, spin-polarised): 1.7 min on 4 vCPUs (Intel Xeon).", "r²SCAN single point, 61 runs (spin-polarised): from 37 s (9 atoms, 648 k-points) to 6.4 min (18 atoms, 768 k-points) on 16 vCPUs, summing to 2.3 h.", "phonopy, phonon spectrum and thermal properties from given force constants (9 atoms): 2 s on 4 vCPUs (AMD EPYC).", "phonopy, phonon density of states from given force constants (9 atoms): 2 s on 4 vCPUs (AMD EPYC).", "phonopy, phonon dispersion from given force constants (9 atoms): 2 s on 4 vCPUs (AMD EPYC).", "Together these used 37 vCPU-hours."]}}